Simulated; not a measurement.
{"formula": "TbMnO3", "space_group": "Pnma", "property": "the electronic and static permittivities, Born charges and optical vibrations at Γ", "method": {"name": "the dielectric response, starting from the crystal as relaxed in revPBE", "program": "our DFT code", "run_in": "revPBE", "as_run": ["Our DFT code calculated the response to a field and the vibrations at Γ by perturbation theory in revPBE, for the relaxed crystal, in its magnetic order and averaged over that order's domains."], "by_quantity": ["birefringence: revPBE, of the electrons alone, at long wavelengths; in size", "refractive index: revPBE, of the electrons alone, at long wavelengths"], "in_general": "Perturbation theory gives the electronic permittivity and, except in most magnets, the Born charges. Where it can't take the ground state's functional, another stands in. Harmonic vibrations give the ions' part. Against measurements, r²SCAN's electronic permittivity was typically 5% off (HSE06's 2%), at worst 31% high or 66% low, and the top frequency 3%. Across 120 crystals, r²SCAN's static permittivity was typically 4% off below 20, and 21% above. Our DFT code gives the electrons' response and force constants. A repeat uses VASP. Our own scripts take slopes where runs give only forces or Berry phases, impose symmetry and sum rules, find the modes, and apply Gonze and Lee's formulas.", "caveats": ["In our tests r²SCAN's ε∞ was 7% above measurement in GaAs, but 29% in Cu₂O, whose band edge has d states.", "Our PAW files hold the 4f electrons of Tb in the core, as those of a trivalent ion, so its 4f moments and levels are left out unless a method treats that shell by name."]}, "notes": ["Our DFT code calculated the response to a field and the vibrations at Γ by perturbation theory in revPBE, for the relaxed crystal, in its magnetic order and averaged over that order's domains."], "caution": "Some of these results are doubtful; see the notes after them.", "structure": {"cell": {"a": 6.009, "b": 7.409, "c": 5.344}, "sites": [["Tb", "4c", 0.0886, 0.25, 0.4822], ["Mn", "4a", 0, 0, 0], ["O", "4c", 0.4638, 0.25, 0.612], ["O", "8d", 0.1666, 0.553, 0.7033]], "relaxed_in": "revPBE", "starting_structure": "a measured one from the Crystallography Open Database"}, "values": {"electronic_permittivity": 7.25, "static_permittivity": 23.7, "refractive_index": 2.692, "birefringence": 0.192, "lowest_optical_vibration_at_Γ_in_cm⁻¹": 61, "highest_vibration_at_Γ_without_the_longitudinal_shift_in_cm⁻¹": 607, "highest_vibration_at_Γ_with_the_longitudinal_shift_in_cm⁻¹": 643}, "notes_on_the_results": {"notes": ["Electronic permittivity ε∞, with the ions held: 7.62 along a, 6.60 along b and 7.53 along c, with a mean of 7.25. Well below the gap and above the vibrations, the mean gives a refractive index of 2.692, and the birefringence is 0.192. In revPBE, whose gaps are usually too narrow, the least direct gap is only 0.99 eV, so the index and the figures that follow from it may be too large. In our tests r²SCAN's ε∞ was 7% above measurement in GaAs, but 29% in Cu₂O, whose band edge has d states.", "Born charges in e, as means over directions: Tb +3.90 (principal values +3.60, +3.78 and +4.31), Mn +3.51 (principal values +2.72, +3.81 and +4.01), O1 −2.42 (principal values −3.51, −2.09 and −1.65), O2 −2.50 (principal values −3.29, −2.20 and −2.00).", "Static permittivity, with the ions free and the cell held: 21.6 along a, 21.7 along b and 27.8 along c, with a mean of 23.7. Of the 16.5 that the ions add to the mean, 3.63 comes from the vibration at 180 cm⁻¹ (kinetic energy 41% Mn, 31% O and 28% Tb), 2.82 from that at 217 cm⁻¹ (49% O, 36% Mn and 15% Tb) and 2.03 from that at 144 cm⁻¹ (40% Mn, 34% Tb and 27% O). The lowest vibration that adds 0.1 or more is at 96 cm⁻¹ (61% Tb and 34% Mn), and adds 0.57. The polar vibrations' mean frequency, weighted by what each adds and taken over inverse squares, is 197 cm⁻¹.", "Optical vibrations at Γ, without the longitudinal shift, run from 61 to 607 cm⁻¹, and number 57. The lowest one's kinetic energy is 73% Tb and 24% Mn, and the highest one's 99% O. With the field that a long polar wave brings, the highest frequency in any direction is 643 cm⁻¹, and that vibration's kinetic energy is 80% O and 19% Mn."], "on_the_method": {"caveats": ["In revPBE, whose gaps are usually too narrow, the least direct gap is only 0.99 eV, so the index and the figures that follow from it may be too large."]}}, "run_times": {"this_calculation": ["Our DFT code, revPBE DFPT Γ-point phonons, permittivity and Born charges with their ground state (40 atoms, 48 k-points, 192-point k-mesh for the field's response in a reduced basis, spin-polarised): 2.1 h on 32 vCPUs (Intel Xeon)."]}}